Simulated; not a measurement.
{"material": "amorphous In₅₄Sn₄₆ oxide", "family": "amorphous oxide semiconductors", "design": {"base": "In", "second": "Sn", "second_percent": 46, "third": null, "third_percent": 0, "fourth": null, "fourth_percent": 0}, "nominal_atomic_percent": {"In": 19.78, "O": 63.37, "Sn": 16.85}, "method": "One cell of this glass, which learned potentials quenched from the melt and DFT then relaxed. One cell's values scatter about the glass's. Springs kept the hot anions from pairing. So fast a quench leaves more disorder than a real glass has, and the composition may really crystallise or unmix. VASP then calculated the cells in r²SCAN+rVV10 at one k-point, without spin. A cell counts as relaxed if no force is over 0.15 eV/Å. A learned potential proposes how the ions follow a strain or a field, and directions in which it slides are pinned. That can leave one cell's modulus a fifth too high. The moduli are Voigt's averages, an upper bound. Neighbours are counted within 1.32 times the cation's usual distance to its three nearest anions, and their means are over the cations. The mean bond length averages each kind of bond's median. The formation energy is from the elements' crystals and molecules, whose runs had their own cutoff and k-meshes, with no correction. The electrons' responses are plain r²SCAN's. The spectrum is of independent electrons on a finer mesh, with the empty bands raised by HSE06's shift. Tauc's line is fitted where α is 30,000 to 200,000 per cm, and no gap is given where it ends well below the cells' lowest transitions. The index is at 633 nm, from ε∞ in a finite field, with that spectrum's dispersion.", "check_against_measurements": {"summary": "Against measurements on dense films and bulk glasses of oxides and oxynitrides, this method's mean error, and its root-mean-square error in a change, were: density 1% low and 5% (45 cases); Young's modulus 18% low and 21% (29 cases); index 1% high and 3% (34 cases); dielectric constant κ 3% low and 37% (76 cases); Tauc gap 13% low and 23% (31 cases, and 1 with no value). Over amorphous materials of all sorts, they were 1% high and 2% for 50 bond lengths, and 1% high and 13% for 53 coordination numbers. No formation energy or thermal conductivity was compared.", "properties": {"density": {"bar": "met", "least_change_taken_as_resolved": "12%"}, "Young's modulus": {"bar": "missed, with an error in a change of 21% (23% among films), against a bar of 11% and 64% for predicting no change", "least_change_taken_as_resolved": "26%"}, "refractive index": {"bar": "missed, with an error in a change of 4.1% among films, against a bar of 3.5% and 19% for predicting no change", "least_change_taken_as_resolved": "7%"}, "dielectric constant κ": {"bar": "missed, with an error in a change of 37% (45% among films), against a bar of 15% and 90% for predicting no change", "least_change_taken_as_resolved": "57%"}, "mean bond length": {"bar": "missed, with an error in a change of 2.7% among films, against a bar of 2% and 22% for predicting no change", "least_change_taken_as_resolved": "4%"}, "mean coordination number": {"bar": "missed, with an error in a change of 13% (15% among films), against a bar of 10% and 69% for predicting no change", "least_change_taken_as_resolved": "17%"}}}, "atoms_in_the_cell": {"In": 20, "O": 64, "Sn": 17}, "density_g_per_cm3": 6.762, "youngs_modulus_gpa": 99.844, "mean_coordination": 5.811, "mean_bond_length_angstrom": 2.119, "formation_energy_ev_per_atom": -1.789, "bulk_modulus_gpa": 117.949, "shear_modulus_gpa": 36.736, "failures": [], "structure_from_the_learned_potential": {"cubic_cell_side_angstrom": 10.964, "positions_angstrom": {"In": [[2.712, 4.006, 4.32], [1.333, 1.195, 4.579], [7.102, 4.566, 8.184], [10.628, 9.372, 3.63], [6.382, 3.354, 4.67], [10.241, 10.404, 10.298], [5.184, 7.097, 10.475], [7.065, 2.048, 1.412], [7.675, 9.547, 1.406], [9.363, 1.637, 3.903], [10.954, 7.43, 0.574], [10.625, 5.323, 3.206], [2.232, 9.424, 8.641], [2.285, 10.172, 0.797], [3.885, 1.328, 6.427], [1.579, 1.833, 9.385], [8.37, 7.537, 8.966], [10.953, 4.901, 9.21], [3.347, 4.569, 8.218], [3.859, 9.218, 5.267]], "O": [[5.259, 2.574, 0.321], [10.242, 3.413, 2.425], [0.793, 0.669, 0.256], [9.246, 3.894, 8.414], [5.657, 9.885, 4.203], [1.182, 5.255, 4.631], [6.496, 7.779, 1.31], [10.605, 2.516, 5.347], [8.386, 0.633, 5.499], [6.859, 2.53, 8.882], [3.615, 9.388, 2.316], [3.71, 10.269, 7.155], [3.625, 4.626, 2.267], [8.654, 0.8, 0.16], [5.067, 2.133, 3.128], [5.998, 0.157, 8.866], [3.601, 7.106, 0.998], [6.589, 8.412, 9.433], [0.948, 8.421, 7.205], [6.932, 5.824, 9.976], [9.387, 8.912, 0.514], [5.118, 8.01, 6.447], [3.865, 2.451, 8.289], [2.183, 8.107, 4.661], [0.227, 10.505, 5.324], [8.991, 8.847, 6.015], [2.37, 2.503, 5.792], [3.293, 0.175, 4.535], [9.551, 9.217, 8.706], [2.894, 6.032, 6.655], [8.037, 6.362, 7.267], [10.813, 5.607, 7.085], [8.127, 3.486, 0.257], [8.693, 10.191, 3.225], [9.455, 6.346, 1.825], [7.789, 3.326, 6.385], [2.197, 3.221, 0.371], [1.485, 3.675, 8.422], [6.266, 0.076, 1.582], [7.569, 7.934, 4.017], [9.212, 5.047, 4.779], [0.981, 8.806, 2.13], [1.99, 2.558, 2.951], [9.061, 0.971, 8.198], [1.114, 9.042, 10.417], [4.547, 4.26, 5.099], [3.138, 0.37, 9.847], [1.35, 6.186, 2.055], [7.685, 2.551, 3.286], [6.758, 10.126, 6.793], [4.004, 5.262, 10.08], [1.209, 6.081, 10.36], [9.527, 6.258, 10.167], [4.422, 7.02, 3.881], [3.419, 0.792, 1.504], [6.719, 5.109, 2.031], [5.263, 5.192, 7.591], [0.033, 0.75, 2.914], [6.637, 5.743, 4.872], [10.727, 2.849, 10.378], [0.712, 0.044, 8.367], [10.5, 7.366, 4.55], [3.987, 8.46, 9.238], [5.809, 1.699, 5.973]], "Sn": [[0.502, 2.289, 1.417], [4.884, 1.495, 9.685], [8.847, 2.291, 9.742], [2.695, 7.639, 2.738], [8.586, 6.854, 5.402], [6.232, 6.728, 3.03], [7.304, 1.176, 7.207], [10.433, 9.924, 7.076], [8.111, 5.453, 0.62], [4.683, 0.094, 2.913], [9.772, 3.949, 6.378], [7.536, 9.854, 4.932], [4.839, 6.11, 5.869], [1.117, 6.808, 5.943], [3.741, 2.732, 1.705], [2.64, 5.356, 0.582], [5.422, 9.316, 8.079]]}}, "structure_relaxed_by_dft": {"cubic_cell_side_angstrom": 10.944, "positions_angstrom": {"In": [[2.707, 4.02, 4.312], [1.337, 1.2, 4.575], [7.096, 4.55, 8.173], [10.614, 9.353, 3.618], [6.377, 3.365, 4.663], [10.226, 10.38, 10.29], [5.173, 7.076, 10.45], [7.039, 2.064, 1.415], [7.658, 9.533, 1.396], [9.342, 1.604, 3.887], [10.93, 7.413, 0.57], [10.605, 5.314, 3.203], [2.219, 9.396, 8.603], [2.292, 10.144, 0.778], [3.875, 1.33, 6.42], [1.577, 1.826, 9.355], [8.366, 7.527, 8.947], [10.933, 4.899, 9.19], [3.339, 4.555, 8.195], [3.847, 9.204, 5.26]], "O": [[5.247, 2.591, 0.316], [10.221, 3.409, 2.411], [0.796, 0.662, 0.256], [9.242, 3.875, 8.397], [5.647, 9.871, 4.195], [1.166, 5.246, 4.647], [6.477, 7.761, 1.305], [10.586, 2.483, 5.345], [8.392, 0.614, 5.499], [6.868, 2.501, 8.865], [3.619, 9.371, 2.307], [3.701, 10.251, 7.147], [3.638, 4.637, 2.263], [8.646, 0.784, 0.154], [5.064, 2.133, 3.126], [5.988, 0.131, 8.895], [3.591, 7.104, 0.988], [6.583, 8.394, 9.427], [0.91, 8.43, 7.185], [6.911, 5.798, 9.967], [9.369, 8.886, 0.518], [5.134, 8.004, 6.431], [3.857, 2.439, 8.295], [2.166, 8.101, 4.652], [0.223, 10.494, 5.31], [8.958, 8.825, 6.022], [2.366, 2.517, 5.787], [3.284, 0.181, 4.519], [9.527, 9.214, 8.696], [2.89, 6.053, 6.656], [8.012, 6.353, 7.257], [10.782, 5.613, 7.073], [8.116, 3.47, 0.253], [8.673, 10.181, 3.218], [9.426, 6.333, 1.828], [7.785, 3.309, 6.368], [2.193, 3.219, 0.362], [1.471, 3.664, 8.389], [6.253, 0.083, 1.569], [7.555, 7.916, 4.005], [9.187, 5.026, 4.767], [0.986, 8.787, 2.114], [1.989, 2.561, 2.943], [9.075, 0.958, 8.153], [1.104, 9.017, 10.383], [4.537, 4.253, 5.102], [3.126, 0.343, 9.831], [1.345, 6.16, 2.057], [7.674, 2.541, 3.287], [6.731, 10.13, 6.782], [3.999, 5.248, 10.059], [1.213, 6.076, 10.332], [9.515, 6.241, 10.147], [4.403, 7.007, 3.878], [3.419, 0.796, 1.488], [6.709, 5.079, 2.04], [5.257, 5.179, 7.585], [0.044, 0.74, 2.897], [6.626, 5.73, 4.869], [10.712, 2.847, 10.366], [0.726, 0.064, 8.332], [10.472, 7.353, 4.536], [3.969, 8.421, 9.208], [5.795, 1.714, 5.963]], "Sn": [[0.509, 2.281, 1.417], [4.861, 1.466, 9.692], [8.845, 2.275, 9.719], [2.685, 7.628, 2.732], [8.575, 6.838, 5.395], [6.213, 6.709, 3.022], [7.301, 1.19, 7.181], [10.372, 9.97, 7.065], [8.094, 5.432, 0.621], [4.676, 0.095, 2.902], [9.768, 3.934, 6.363], [7.517, 9.824, 4.929], [4.834, 6.106, 5.87], [1.106, 6.815, 5.943], [3.736, 2.739, 1.709], [2.637, 5.35, 0.578], [5.414, 9.294, 8.073]]}}, "run_times": ["melt and quench on the learned potential PET-MAD-S 1.6, 6 runs (101 atoms): 7,774 to 11,897 s each on 4 vCPUs (Intel Xeon).", "r²SCAN+rVV10 relaxation in VASP, 6 runs (101 atoms): 590 to 2,194 s each on 16 vCPUs (Intel Xeon).", "r²SCAN response to a field in VASP, 4 runs (101 atoms): 1,513 to 2,432 s each on 16 vCPUs (AMD EPYC, Intel Xeon).", "r²SCAN+rVV10 force constants in VASP, 4 runs (101 atoms): 945 to 1,874 s each on 16 vCPUs (AMD EPYC, Intel Xeon).", "r²SCAN+rVV10 elastic constants in VASP, 6 runs (101 atoms): 1,116 to 2,085 s each on 16 vCPUs (AMD EPYC, Intel Xeon).", "HSE06 levels in VASP, 4 runs (101 atoms): 258 to 405 s each on 16 vCPUs (AMD EPYC, Intel Xeon).", "r²SCAN optical spectrum in VASP, 4 runs (101 atoms): 1,442 to 2,340 s each on 16 vCPUs (AMD EPYC, Intel Xeon)."]}